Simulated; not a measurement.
{"film": "amorphous Ga–Zn oxide (Ga:Zn = 2:1)", "defect": "one added H", "method": "Plane-wave PAW DFT in VASP 6.6.1, with the potentials In_d, Ga_d_GW, Zn, O and H, at 450 eV, in a periodic amorphous cell of about 72 metal atoms, made self-consistent at the one k-point (¼, ¼, ¼). Each run begins with a rough one in PBEsol, which in a charged cell gives a BRMIX warning, as it starts from neutral atoms. Every run is a single point at a structure that r²SCAN relaxed in our DFT code, in a cell that a learned potential had quenched. A defect's structure is a minimum from a search about one site. It needn't be the lowest there, nor its charge the stable one. The cell has one defect for about 100 O, and a uniform background cancels any charge. Its O are matched to the perfect film's by the least movement, which also names any vacant site, and a distance from the defect is from the nearest of that site and its H. r²SCAN and LAK are meta-GGAs, and HSE06 is a screened hybrid. A quadrupole coupling, as NMR sees it, is C_Q = eQV_zz/h, where V_zz is the largest principal value in size of the electric field gradient at the nucleus, with the atoms at rest and no spin. η is that tensor's asymmetry, from 0 to 1, and near 1 the sign of C_Q means little. Q is 2.85783 for ²H, −25.58 for ¹⁷O, 772 for ¹¹⁵In, 107 for ⁷¹Ga and 122 for ⁶⁷Zn, in mb (Pyykkö, Mol. Phys. 116, 1328, 2018), the last good to 8%. The cores are frozen, so their polarisation is left out. The atoms described are any H, any hydroxyl's O, the nearest metal to any H on metal and, where electrons are trapped, the nearby metal or pair of metals whose spheres gain most s electrons in r²SCAN. Beside an H, those must also match the metals that hold the electrons in our DFT code. If that leaves no O or no metal, the most changed one is added, which is that within 4 Å whose 1s level the defect moves most, up or down. In, Ga and Zn count as bonded to O within 2.65, 2.35 and 2.5 Å, and to H within 2.45, 2.2 and 2.25, and H to O within 1.3.", "film's_making": "The film is modelled by 8 cubic, periodic and stoichiometric cells of 168 atoms, with no surface and no hydrogen of their own. A learned potential cooled each from a melt, at 10 K/ps from 1,900 to 700 K, at no pressure. r²SCAN relaxed the cells to zero pressure, though a cube keeps a shear stress of about 1 GPa, and aged them: it put a vacancy (neutral, and +2) or a proton at each O, or a hydride beside each metal atom, relaxed, undid that and relaxed again, and kept any form that was over 0.04 eV lower with no O–O or metal–metal bond. A wider search can still find lower ones. A sputtered or ALD film isn't made so, and its structure may differ.", "known_errors": "Against PySCF's r²SCAN with all electrons in 11 small molecules, the gradients at In, Ga and Zn were on average 10 to 12% too small with the usual potentials, and 2 to 4% with semicore ones, which free the next s and p shells. With either they were about 4% too small at O, and 3% too large at H. In four cells of amorphous InGaZnO₄, semicore potentials raised In's by 10%, Ga's by 9% and Zn's by 4%. No value here is corrected for that. In five defects' cells with the usual potentials, a cutoff of 600 eV or four k-points moved an element's in r²SCAN by under 1% on average. No larger cell was tried, and no second code has repeated a film.", "lab_check": "Against seven measured couplings of Zn, Ga and O in crystalline oxides and hydroxides, r²SCAN's median miss was 20%, which misses our bar of 15%, LAK's 20% and HSE06's 18%. r²SCAN's were 20 to 26% too small at three Ga, 43% at the one Zn, and up to 17% too large at three O. With semicore potentials, which we tried afterwards, its median miss was 18%. We found none at In or H, or in a film.", "series": "Quadrupole couplings: added H atoms in amorphous Ga–Zn oxide (Ga:Zn = 2:1)", "cell": {"name": "cell 4, site 104", "atoms_with_no_defect": "Ga48 Zn24 O96", "side_Å": 12.8, "film's_density_g/cm³": 5.08}, "charge": "−1", "hydrogen_is": "a hydroxyl", "atoms_within_4_Å_of_the_defect_or_described_below,_by_their_numbers_in_this_cell,_xyz_in_Å": "H 168: 0.00 0.00 0.00; O 98: 0.45 0.21 -0.83; O 164: -1.90 0.88 0.12; Zn 70: -0.98 1.37 -1.57; Ga 18: 1.97 -0.89 -1.20; O 129: 1.42 -2.39 -0.23; Ga 17: -1.96 1.82 1.64; O 124: -0.66 -1.84 2.50; O 104: 1.66 2.53 0.95; O 107: 3.20 0.03 -0.07; Zn 48: 0.98 -2.80 1.58; Ga 10: -0.16 -0.24 3.38; O 102: -0.13 3.13 -1.34; Zn 49: -3.43 -0.08 -0.44; O 140: -0.95 1.33 3.06; Ga 47: 2.98 1.84 -0.13; O 116: -2.69 -0.90 -2.09; O 137: 1.68 -0.05 3.31; Ga 34: 0.42 3.74 0.33; Zn 61: 2.05 1.81 2.80; O 154: -1.25 3.52 1.26; Ga 4: 1.90 0.00 -3.56", "about_this_form": ["Its H is bonded as at charge +1, and metals nearby trap the two further electrons. Except in Ga-rich films with no In, such forms nearly always lie over their site's form at +1 in HSE06, even with the Fermi level at the conduction edge."], "nuclei": [{"nucleus": "²H of atom 168", "is": "a hydroxyl's H", "neighbours_(and_how_many_O_each_metal_has)": "nearest O at 0.966 and 2.10 Å; its O has Ga at 1.91 Å (3 O), Zn at 1.98 Å (4 O)", "C_Q_MHz": {"r²SCAN": 0.299, "LAK": 0.299, "HSE06": 0.301}, "η": {"r²SCAN": 0.07, "LAK": 0.07, "HSE06": 0.06}}, {"nucleus": "¹⁷O of atom 98", "is": "a hydroxyl's O", "neighbours_(and_how_many_O_each_metal_has)": "Ga at 1.91 Å (3 O), Zn at 1.98 Å (4 O); H at 0.966 Å", "from_the_defect_Å": 0.97, "in_the_perfect_film": "Ga at 1.78 Å (4 O), Ga at 1.81 Å (4 O)", "moved_from_there_Å": 1.73, "in_the_perfect_film_in_r²SCAN": {"C_Q_MHz": -4.66, "η": 0.79}, "C_Q_MHz": {"r²SCAN": -6.71, "LAK": -6.91, "HSE06": 6.8}, "η": {"r²SCAN": 0.99, "LAK": 0.86, "HSE06": 0.98}}, {"nucleus": "⁷¹Ga of atom 4", "is": "a metal with a share of the trapped electrons", "neighbours": "O at 1.90, 1.92 and 1.97 Å; nearest metal Ga at 2.52 Å", "from_the_defect_Å": 4.04, "in_the_perfect_film": "O at 1.78, 1.86, 1.86 and 1.88 Å; nearest metal Zn at 2.82 Å", "moved_from_there_Å": 0.3, "s_electrons_gained_in_r²SCAN": 0.12, "in_the_perfect_film_in_r²SCAN": {"C_Q_MHz": 29.0, "η": 0.79}, "C_Q_MHz": {"r²SCAN": 31.6, "LAK": 32.2, "HSE06": 32.7}, "η": {"r²SCAN": 0.91, "LAK": 0.96, "HSE06": 0.93}}, {"nucleus": "⁷¹Ga of atom 18", "is": "a metal with a share of the trapped electrons", "neighbours": "O at 1.87, 1.91 and 1.91 Å; nearest metal Ga at 2.52 Å", "from_the_defect_Å": 2.47, "in_the_perfect_film": "O at 1.81, 1.82, 1.85 and 1.96 Å; nearest metal Zn at 3.05 Å", "moved_from_there_Å": 0.62, "s_electrons_gained_in_r²SCAN": 0.06, "in_the_perfect_film_in_r²SCAN": {"C_Q_MHz": 19.8, "η": 0.09}, "C_Q_MHz": {"r²SCAN": -16.7, "LAK": -18.2, "HSE06": -17.7}, "η": {"r²SCAN": 0.57, "LAK": 0.55, "HSE06": 0.56}}], "other_atoms_within_4_Å": {"columns": "the atom (and its neighbours), its distance from the defect in Å, C_Q in MHz in the perfect film in r²SCAN, the same here in r²SCAN, LAK and HSE06, and η here in r²SCAN", "rows": ["O 164 (GaZn2) 2.10 4.06 4.04 3.71 4.21 0.91", "Zn 70 (4 O, was 3 O) 2.30 43.5 13.9 14.3 14.1 0.79", "O 129 (GaZn2) 2.79 5.85 5.97 5.49 6.15 0.65", "Ga 17 (4 O) 3.14 -15.9 -18.7 -18.7 -19.7 0.03", "O 124 (GaZn3) 3.17 2.82 2.57 2.35 2.66 0.56", "O 104 (Ga2Zn) 3.17 5.23 5.51 5.14 5.72 0.64", "O 107 (Ga2Zn) 3.20 4.91 5.14 4.80 5.35 0.40", "Zn 48 (4 O) 3.36 -20.8 -23.7 -23.9 -24.8 0.71", "Ga 10 (4 O) 3.39 -15.0 -16.5 -16.5 -17.3 0.78", "O 102 (Ga2Zn) 3.41 4.45 4.30 4.02 4.45 0.20", "Zn 49 (4 O) 3.46 -10.4 12.5 12.4 12.9 0.71", "O 140 (Ga2) 3.47 5.35 -5.07 -4.71 -5.33 0.93", "Ga 47 (4 O) 3.51 14.6 16.5 16.7 17.1 0.59", "O 116 (Ga2Zn) 3.52 5.11 5.43 5.07 5.62 0.19", "O 137 (Ga2Zn) 3.71 5.19 5.16 4.71 5.40 0.64", "Ga 34 (5 O) 3.78 -9.5 -10.7 -10.8 -11.1 0.28", "Zn 61 (4 O) 3.92 11.9 11.6 11.9 12.0 0.69", "O 154 (Ga3) 3.94 3.95 3.79 3.56 3.96 0.54"]}, "run_times": ["r²SCAN ground state, with core levels and field gradients, in VASP, 2 runs (168 to 169 atoms): 353 to 762 s each on 16 vCPUs (AMD EPYC, Intel Xeon).", "LAK ground state, with core levels and field gradients, in VASP (169 atoms): 640 s on 16 vCPUs (AMD EPYC).", "HSE06 ground state, with core levels and field gradients, in VASP (169 atoms): 2,278 s on 16 vCPUs (Intel Xeon)."]}